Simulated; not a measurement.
{"formula": "YIr", "space_group": "Pm-3m", "property": "altermagnetism and spin splitting", "method": {"name": "r²SCAN", "program": "dft", "known_error": "Its classing of a given order agreed with a second analysis for all 137 antiferromagnets in our tests, so it is as sure as the calculated order and structure."}, "notes": ["The values leave out spin–orbit coupling."], "caution": "The crystal's structure or ground state is in some doubt; see the notes after the results.", "structure": {"cell": {"a": 3.417}, "sites": [["Y", "1a", 0, 0, 0], ["Ir", "1b", 0.5, 0.5, 0.5]], "relaxed_in": "r²SCAN", "starting_structure": "a measured one from the Crystallography Open Database"}, "values": {"is_altermagnet": false, "largest_spin_moment_within_a_sphere_μB": 0.22}, "ground_state": {"method": "r²SCAN", "program": "dft", "energy_above_hull_meV_per_atom": 0, "magnetic_order": "antiferromagnetic", "kind_of_order_is_decided_in_this_method": false}, "notes_on_the_results": {"notes": ["In the calculated order, spins are opposed in 1/3 of the Ir–Ir pairs at 3.42 Å and in 2/3 at 4.83 Å. The real crystal's pattern can be another.", "It isn't an altermagnet, since a translation takes one spin's atoms to the other's, which makes the two spins' bands the same at every k-point. None of the orders that were searched is one.", "The remaining notes are on the crystal's structure and ground state.", "The magnetic order is undecided, since the lowest states are too close to rank with confidence. DFT often gives a metal weak moments that the real one lacks, so this one's may not be real.", "In its magnetic order, a distortion strains the crystal by up to 0.9%, which is averaged out in the structure that is given."]}}